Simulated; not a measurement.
{"formula": "C10H9ClO3", "space_group": "P-1", "property": "band gap under pressure", "method": {"name": "r²SCAN+rVV10, from cells of slightly less and more volume with the shape and atoms relaxed, at 0 K", "program": "dft", "known_error": "In our tests of r²SCAN on nine mostly stiff crystals without moments, the gap's dE/d ln V was on average 1.0 eV from the measured one and its dE/dP 7 meV per GPa, though a soft crystal's error per GPa can be many times that."}, "notes": ["Its molecules, chains or layers are only weakly bound to one another, so the modulus, and any slope per GPa, is rough.", "The remaining notes are on the crystal's structure and ground state.", "In a crystal of molecules, the gap in r²SCAN+rVV10 was typically 35 to 45% narrower than by G₀W₀ in our tests."], "caution": "Some of these results are doubtful; see the notes after them.", "structure": {"cell": {"a": 4.951, "b": 7.838, "c": 11.799, "alpha": 99.82, "beta": 88.74, "gamma": 101.4}, "sites": [["C", "2i", 0.0073, 0.0586, 0.3263], ["C", "2i", 0.0563, 0.7789, 0.6665], ["C", "2i", 0.1357, 0.1051, 0.748], ["C", "2i", 0.2193, 0.0391, 0.4047], ["C", "2i", 0.2462, 0.7205, 0.7346], ["C", "2i", 0.3231, 0.7975, 0.8487], ["C", "2i", 0.3515, 0.5696, 0.6848], ["C", "2i", 0.3889, 0.4132, 0.1421], ["C", "2i", 0.4624, 0.4936, 0.2542], ["C", "2i", 0.5016, 0.7312, 0.91], ["H", "2i", 0.0439, 0.3213, 0.4027], ["H", "2i", 0.1603, 0.217, 0.7032], ["H", "2i", 0.2301, 0.9051, 0.8911], ["H", "2i", 0.2448, 0.4636, 0.095], ["H", "2i", 0.3349, 0.0928, 0.779], ["H", "2i", 0.3334, 0.3856, 0.5502], ["H", "2i", 0.374, 0.6048, 0.2946], ["H", "2i", 0.4182, 0.8718, 0.4485], ["H", "2i", 0.4428, 0.2089, 0.002], ["O", "2i", 0.2697, 0.8785, 0.3924], ["O", "2i", 0.2669, 0.4947, 0.5769], ["O", "2i", 0.3452, 0.1607, 0.4782], ["Cl", "2i", 0.0591, 0.829, 0.1244]], "relaxed_in": "r²SCAN+rVV10", "starting_structure": "a measured one from the Crystallography Open Database"}, "values": {"gap_slope_with_pressure_meV_per_GPa": -72.6, "gap_slope_with_log_volume_eV": 0.98, "least_direct_gap_slope_with_log_volume_eV": 1.02, "hydrostatic_bulk_modulus_GPa": 13.4}, "ground_state": {"method": "r²SCAN+rVV10", "program": "dft", "energy_above_hull_meV_per_atom": 209, "band_gap_eV": 2.34, "magnetic_order": "none"}, "notes_on_the_results": {"notes": ["With 2% less and more volume (steps of 0.02 in ln V), and the shape and atoms relaxed, the pressure changes by +0.29 and −0.24 GPa, which is a bulk modulus of 13.4 GPa. Each 1% of volume changes a by 0.43%, b by 0.21% and c by 0.33%, and the angles too.", "The r²SCAN+rVV10 gap changes by −20 meV when squeezed and by +19 meV when stretched, so dE/d ln V is 0.98 eV and dE/dP is −72.6 meV per GPa.", "The least direct gap changes by −21 meV when squeezed and by +20 meV when stretched, so its dE/d ln V is 1.02 eV and its dE/dP is −75.7 meV per GPa.", "A slope of under 1 eV in the volume is within the method's error, so even its sign is unsure.", "The remaining notes are on the crystal's structure and ground state.", "Its volume ends 5% smaller than in the measured structure from which it began. The calculation leaves out thermal and zero-point expansion."]}, "run_times": {"this_property": ["r²SCAN+rVV10 relaxation in a fixed cell, 11 runs (46 atoms, 112 k-points): from 16 s (1 step) to 1.7 min (9 steps) on 16 vCPUs, summing to 11 min.", "r²SCAN+rVV10 single point with band energies, 3 runs (46 atoms, 24 k-points, bands at 43 k-points): 8 to 12 s each on 16 vCPUs, summing to 29 s.", "Together these used 3.1 vCPU-hours."]}}